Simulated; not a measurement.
{"formula": "K2YIO6", "space_group": "Fm-3m", "property": "refractive index and optical absorption", "method": {"name": "r²SCAN by independent particles, moved to HSE06's gap, without excitons, local fields, phonons or spin–orbit coupling", "program": "dft", "known_error": "In our tests on 54 crystals with direct gaps over 1.2 eV, it missed the refractive index measured below the gap by 3% on average, while Abbe numbers were about a quarter too high, and absorption near the edge was often only half the measured."}, "notes": ["If p, d or f levels of I form a band edge, spin–orbit coupling mixes them, which can brighten a weak or forbidden transition, though not one that parity forbids.", "The remaining notes are on the crystal's structure and ground state.", "The gap in r²SCAN is typically 20 to 30% too narrow, by our tests."], "values": {"refractive_index_at_long_wavelengths": 1.81, "electronic_permittivity": 3.26, "refractive_index_at_589_nm": 1.83, "abbe_number": 47, "onset_of_direct_absorption_at_1_per_μm_eV": 5.55, "onset_above_band_gap_eV": 1.3, "onset_of_direct_absorption_at_10_per_μm_eV": 5.76, "direct_absorption_at_589_nm_per_μm": 0, "efficiency_of_an_ideal_solar_cell_0.5_μm_thick_by_direct_absorption_percent": 0.0}, "structure": {"cell": {"a": 8.226}, "sites": [["K", "8c", 0.25, 0.25, 0.25], ["Y", "4a", 0, 0, 0], ["I", "4b", 0.5, 0.5, 0.5], ["O", "24e", 0.2717, 0, 0]], "relaxed_in": "r²SCAN", "starting_structure": "a guess, made by putting other elements into another crystal's structure, and relaxing or resizing it with learned potentials"}, "ground_state": {"method": "r²SCAN", "program": "dft", "energy_above_hull_meV_per_atom": 0, "magnetic_order": "none"}, "notes_on_the_results": {"notes": ["Every transition is moved up by 1.17 eV, which makes the least direct gap 4.28 eV, as in HSE06. The band gap in HSE06 is 4.25 eV, and without phonons nothing is absorbed between the two.", "The transition across r²SCAN's least direct gap, at X, is forbidden or nearly so: its Kane energy 2|p|²/m is under 0.01 eV. The first transition at that point whose mean Kane energy is 1 eV or more lies 1.27 eV higher.", "Direct absorption that is under 1 per μm, but can still matter in a thick piece, begins at the least direct gap of 4.28 eV.", "Up to 11 eV, the mean ε₂, smoothed by 0.1 eV, has peaks of 2.0 at 6.3 eV, 3.7 at 7.8 eV and 3.5 at 8.9 eV.", "The onsets share the error of HSE06's gap. In our tests on crystals other than halides to which it gave 4 to 6 eV, HSE06 missed 14 measured band gaps by 0.4 eV on average, nearly always too narrow, and 28 edges of absorption by as much, either way."]}, "run_times": {"this_property": ["HSE06 single point (10 atoms, 4×4×4 k-mesh): 10 s on 16 vCPUs (AMD EPYC).", "r²SCAN single point with independent-particle optics (10 atoms, 5×5×5 k-mesh, 77 bands, k·p interpolation between the k-points): 17 s on 4 vCPUs (AMD EPYC).", "r²SCAN single point with independent-particle optics (10 atoms, 5×5×5 k-mesh, 1 k-point for the optics, 22 empty bands): 4 s on 4 vCPUs (AMD EPYC).", "Together these used 4.1 vCPU-minutes."]}}